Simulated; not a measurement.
{"formula": "Cu3Mn3Se8", "space_group": "R-3m", "property": "magnetic ground state among collinear orders", "method": {"name": "r²SCAN", "program": "dft", "known_error": "On metals of V to Ni other than oxides and halides in our tests, it told rightly whether a magnet has a net moment or is an antiferromagnet in 82 of 96, made strong magnets' net moments 14% too large on average, and gave moments to 13 of 22 that have no magnetic order. Its competing phases and elements may have used any of our builds. Put on one zero, their energies agreed within 0.13 meV per atom in nine of ten, but about one magnetic run in fifty ended in another state."}, "notes": ["The moments are spins alone, and a site's is that within a sphere whose radius is about 0.4 of its atom's shortest bond.", "A label such as Cu1 counts that element's sites, in the structure's order.", "The polarisation is averaged over about 0.1 eV.", "Moments that are too large can reverse the polarisation's sign, as they do in iron.", "In our tests r²SCAN made most magnetic metals' net moments too large, a few by over half. A weak moment can be several times too large, and even a large one may not be real.", "Without a U, r²SCAN can turn an insulating sulfide or selenide with moments into a metal, as r²SCAN did GaV₄S₈ in our tests, though most such metals had no gap in HSE06 either."], "caution": "Some of these results are doubtful; see the notes after them.", "values": {"magnetic_order": "ferromagnetic", "kind_of_order_is_decided_in_this_method": true, "net_moment_μB_per_formula_unit": 8.98, "magnetisation_T": 0.37, "site_moments_μB": {"Cu1": -0.22, "Cu2": -0.16, "Mn": 3.55, "Se1": -0.14, "Se2": -0.15}, "spin_polarisation_at_fermi_level_percent": 33, "list_of_orders": [{"order": "parallel spins", "energy_meV_per_magnetic_atom": 0}, {"order": "spins opposed in none of the Mn–Mn pairs at 3.67 Å, none at 6.35 Å and half at 6.37 Å", "energy_meV_per_magnetic_atom": 23}, {"order": "spins opposed in 2/3 of the Mn–Mn pairs at 3.67 Å, 2/3 at 6.35 Å and 2/3 at 6.37 Å", "energy_meV_per_magnetic_atom": 48}, {"order": "spins opposed in none of the Mn–Mn pairs at 3.67 Å, none at 6.35 Å and all at 6.37 Å", "energy_meV_per_magnetic_atom": 49}]}, "structure": {"cell": {"a": 7.332, "c": 18.035}, "sites": [["Cu", "3a", 0, 0, 0], ["Cu", "6c", 0, 0, 0.3784], ["Mn", "9d", 0.5, 0, 0.5], ["Se", "6c", 0, 0, 0.2448], ["Se", "18h", 0.1563, 0.8437, 0.0865]], "relaxed_in": "r²SCAN", "starting_structure": "a calculated one from the Alexandria database"}, "ground_state": {"method": "r²SCAN", "program": "dft", "energy_above_hull_meV_per_atom": 27}, "notes_on_the_results": {"notes": ["By their coarse meshes of k-points, the list's energies can be several meV off.", "This is the lowest state found from eight collinear starts. The list's distances and energies, per Mn, are from rougher runs with fewer k-points, on the structure relaxed from parallel spins. With the two compared states relaxed and with the full k-points, the best other state of short period (spins opposed in 2/3 of the pairs at 3.67 Å, 2/3 at 6.35 Å and 2/3 at 6.37 Å) lies 43 meV per Mn higher. An order that turns over less often, as with two layers up and two down, or unevenly, as with one spin in four, lies closer to parallel spins, at +17.9 meV per Mn with the full k-points, but isn't counted as the best other state. The list leaves out further states, from +57 up."]}}